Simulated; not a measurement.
{"formula": "YMgAg", "space_group": "P-62m", "property": "surface energy and work function", "of": {"face": "(1 1 -2 1)", "terminations": ["MgAg, with Y at 0.51 Å beneath it as cut", "2 Ag, with 2 Y at 0.24 Å beneath it as cut"]}, "method": {"name": "r²SCAN on a slab", "program": "dft", "known_error": "In our r²SCAN tests, work functions were 0.2 eV too low on average and up to 0.7 (37 faces of 16 crystals), and five elements' mean surface energies within 21% of measurement; compounds' are untested."}, "notes": ["The surface stress is rough: in our test on one face of a metal, it went from 0.8 to 1.9 N/m with the mesh and the thickness.", "The cut breaks 12.0 Y–Mg (3.35 to 3.46 Å), 9.3 Y–Ag (3.11 to 3.16 Å), 6.7 Mg–Ag (2.80 to 2.95 Å) and 2.7 Mg–Mg (3.22 Å) bonds per nm², for the two new faces together.", "The slab's two sides differ, so its energy and stress are their means, and any pair of numbers is in the order of the terminations.", "The slab is bare and stoichiometric. A learned potential (PET-OMat) chose its cut and starting positions, from which r²SCAN relaxed it, with its middle held. A reconstruction may have been missed, and no other thickness was tried."], "values": {"mean_surface_energy_J_per_m2": 1.03, "work_function_eV": [3.74, 3.46], "mean_tensile_surface_stress_averaged_over_directions_N_per_m": 0.3, "outer_atoms_move_out_from_slab_middle_A": [{"Mg": -0.08, "Ag": -0.08}, {"Ag": -0.18}]}, "structure": {"cell": {"a": 7.633, "c": 4.187}, "sites": [["Y", "3f", 0.4136, 0, 0], ["Mg", "3g", 0.7563, 0, 0.5], ["Ag", "1a", 0, 0, 0], ["Ag", "2d", "1/3", "2/3", 0.5]], "relaxed_in": "r²SCAN", "starting_structure": "a measured one from the Crystallography Open Database", "slab": {"atoms": 36, "thickness_A": 11.3, "surface_cell": {"a": 8.71, "b": 8.71, "gamma": 98.8}}}, "ground_state": {"method": "r²SCAN", "program": "dft", "energy_above_hull_meV_per_atom": 0, "magnetic_order": "none"}, "notes_on_the_results": {"notes": ["Another cut of this face gives 1.09 J/m², as the mean of its two sides."]}, "run_times": {"this_property": ["The learned potential PET-OMat, first guess at the structure, which DFT may not use (9 atoms): 11 s on 4 vCPUs (Intel Xeon).", "The learned potential PET-OMat, screening and relaxations of candidate slabs, 3 runs (at most 112 atoms): from 25 s (1 face) to 2.9 min (10 faces) on 16 vCPUs, summing to 3.9 min.", "r²SCAN relaxation in a fixed cell, 6 runs (cell with vacuum, 4 steps): from 24 s (27 atoms, 25 k-points) to 4.9 min (72 atoms, 15 k-points) on 16 vCPUs, summing to 8.7 min.", "r²SCAN single point, 7 runs: from 27 s (27 atoms, 64 k-points, cell with vacuum) to 3.9 min (72 atoms, 28 k-points, cell with vacuum) on 16 vCPUs (AMD EPYC), summing to 9.4 min.", "r²SCAN single point, 3 runs (9 atoms): from 29 s (1,024 k-points) to 91 s (1,127 k-points) on 4 vCPUs (AMD EPYC), summing to 3.3 min.", "Together these used 6.1 vCPU-hours.", "These runs were for 6 cuts of its faces together."]}}